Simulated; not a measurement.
{"formula": "BaNiO3", "space_group": "P6_3/mmc", "property": "spin–orbit splittings at the band edges", "method": {"name": "r²SCAN with spin–orbit coupling", "program": "dft", "known_error": "In our tests on 11 semiconductors with no atom heavier than tellurium, r²SCAN's split-off energies were typically 5% under the measured ones (in Carrier and Wei, arXiv:cond-mat/0403409), while its gaps are usually too narrow, and its spin splittings have had only one test against measurement (Sakano et al., arXiv:1205.3005)."}, "notes": ["The bands, and so the gap, were made self-consistent with spin–orbit coupling, with no atom moved.", "The crystal has an inversion, which with time reversal keeps every level twofold, so no band's spins are split.", "Coordinates of k are in the reciprocal axes of the conventional cell.", "The remaining notes are on the crystal's structure and ground state.", "In a compound of low-spin Fe, Co or Ni without moments, the gap in r²SCAN+U can be too wide as well as too narrow."], "values": {"r²SCAN_gap_without_the_coupling_eV": 1.66, "r²SCAN_gap_with_the_coupling_eV": 1.64, "valence_top_at": "Γ", "conduction_bottom_at": "near k = (0.5, 0, 0.36)", "valence_spin_splitting_meV": 0, "valence_spin_splitting_coefficient_α_eV_Å": 0, "conduction_spin_splitting_meV": 0, "conduction_spin_splitting_coefficient_α_eV_Å": 0}, "structure": {"cell": {"a": 5.65, "c": 4.779}, "sites": [["Ba", "2c", "1/3", "2/3", 0.25], ["Ni", "2a", 0, 0, 0], ["O", "6h", 0.8531, 0.7062, 0.25]], "relaxed_in": "r²SCAN+U (U = 2.4 eV on Ni)", "starting_structure": "a measured one from the Crystallography Open Database"}, "ground_state": {"method": "r²SCAN+U", "program": "dft", "energy_above_hull_meV_per_atom": 0, "magnetic_order": "none"}, "notes_on_the_results": {"notes": ["Without the coupling, the valence edge at Γ has three levels within 297 meV. With it, the second pair of levels there lies 41 meV lower than the first, and the third 318 meV lower. The closest fit to one threefold level has a split-off energy of 58 meV. That doesn't count as a value, since unrelated levels can fit an energy so far under their spread by chance.", "Without the coupling, the conduction edge isn't a threefold level that lies clear of the other bands, so it gets no split-off energy."]}, "run_times": {"this_property": ["r²SCAN single point, 2 runs (10 atoms): 2 s (80 k-points) and 4 s (392 k-points) on 4 vCPUs (AMD EPYC).", "r²SCAN single point with band energies, 2 runs (10 atoms, 80 k-points): 7 s (bands at 69 k-points) and 11 s (bands at 12 k-points) on 4 vCPUs.", "r²SCAN+SOC single point with band energies (10 atoms, 80 k-points, with a search for the band edges): 68 s on 16 vCPUs (AMD EPYC).", "Together these used 20 vCPU-minutes."]}}